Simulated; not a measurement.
{"reaction": "BF3(PH3) → BF3 + PH3", "what": "Loss of PH3 from trifluoro(phosphine)boron as a neutral molecule, in the gas", "ligands": {"PH3": "phosphine"}, "about": "Each species is calculated as one uncharged molecule in vacuum, in its lowest form found, whatever its form in a real solid, liquid or vapour. Molecules are chosen to fill series, and some have never been made.", "series": ["Loss of PH3 from MF3(PH3) as a neutral molecule, in the gas", "Loss of L from BF3L as a neutral molecule, in the gas", "Loss of PH3 from B(PH3)Z3 as a neutral molecule, in the gas"], "method": {"program": "The DFT code, in Gaussian basis sets, with all electrons and scalar relativity (X2C).", "structures": "Shapes, conformers and spins were searched with the learned potential OrbMol-v2. The lowest few of each spin were then relaxed in PBE0-D3(BJ), which also gave the harmonic vibrations. That used x2c-TZVPPall on C and H, and the energies' basis on other atoms.", "energies": "Single points on those structures, each with a search for lower electronic states, in x2c-TZVPPall (quadruple zeta from K on) with added diffuse functions, and with no counterpoise correction. Open shells are unrestricted, and so is a singlet where that lowers it. Each species has the spin that is lowest in ωB97M-V, which is the main method. ωB97M(2) is a double hybrid.", "CCSD(T)": "On restricted Hartree–Fock orbitals, in x2c-TZVPPall, plus MP2's change on going to x2c-QZVPPall with added diffuse functions. Hf to Hg instead have cc-pwCVTZ-PP and cc-pwCVQZ-PP, with core potentials. The valence is correlated, with any shells just under it, and the rest is frozen. It isn't extrapolated to a complete basis.", "thermal_terms": "An ideal gas at 1 bar, of rigid rotors with PBE0-D3(BJ)'s unscaled harmonic vibrations. The entropy of modes under about 100 cm⁻¹ is damped by Grimme's formula. Only one conformer counts, so entropies and free energies of floppy molecules are rough. All the methods share these terms, and the spin–orbit shift.", "charges_and_bond_orders": "Intrinsic charges and spin populations come from the DFT code's own form of intrinsic atomic orbitals, and bond orders are Wiberg–Mayer indices in similar orbitals.", "spin_orbit_coupling": "Only degenerate radicals' first-order lowering is counted, from their PBE0 orbitals, or for a free atom from the DFT code's built-in PBE atom."}, "check_against_measurements": "On 25 measured binding enthalpies of neutral ligands (mostly CO on transition metals, and amines and ethers on group 13), ωB97M-V is off by a mean of 13 kJ/mol (12%), and misses the marks that were set beforehand. Its changes between like molecules are 52% off, and 23 of the 27 clear ones have the right sign. The other methods' mean errors are PBE0-D3(BJ) 14% (a miss), r²SCAN-D4 17% (a miss), ωB97M(2) 27% (a miss), CCSD(T) 9.9% on 18. CCSD(T)'s leaves out 2 cases with a free Cu atom or opposed spins, withheld by a rule made after this check showed that such values can be far off.", "check_of_the_search": "Of 139 random reactions that were searched again, with 2.5 times the effort and other random starts, 0 of 263 species and 2 of 32 saddles came out over 4 kJ/mol lower. The largest fall in a barrier was 41 kJ/mol (13%). The reaction enthalpies moved by a mean of 0.1 kJ/mol (0.04%). That leaves out 1 whose repeat hadn't ended.", "products_less_reactants": {"enthalpy_at_298_K_kJ_per_mol": {"ωB97M-V": 9.9, "PBE0-D3(BJ)": 11.4, "r²SCAN-D4": 11.4, "ωB97M(2)": 8.5, "CCSD(T)": 7.4}, "agreement": "The 5 values agree on its sign. They span 4 kJ/mol, or 40% of ωB97M-V's.", "its_parts_kJ_per_mol": {"ωB97M-V electronic energy": 14.7, "spin–orbit shift": 0.0, "PBE0-D3(BJ) zero-point energy": -3.3, "heating to 298 K": -1.5}, "PBE0-D3(BJ)_entropy_at_298_K_J_per_mol_K": 108, "ωB97M-V_Gibbs_energy_at_1_bar_kJ_per_mol": {"298 K": -22, "500 K": -47, "700 K": -71}, "D3(BJ)_dispersion's_part_of_PBE0's_value_kJ_per_mol": 4.7}, "the_broken_bond_in_PBE0-D3(BJ)": {"ligand": "PH3", "binds": "not bonded to the centre", "distances_Å": {"B–P": 2.893}, "bond_order": 0.16, "ligand's_intrinsic_charge_e": 0.1, "ligand's_Bader_charge_e": 0.07, "electronic_energy_to_part_the_unrelaxed_fragments_kJ_per_mol": 22, "their_relaxation_afterwards_kJ_per_mol": {"the rest": -5, "the ligand": -1}}, "ceilings_on_the_rate": {"method": "A rough ceiling, as no path was searched: the equilibrium constant, times the rate at which the two products would rejoin if every collision of hard spheres 5 Å across did so, and at most kT/h. A barrier to rejoining, a change of spin or the need to line up makes the real rate lower, perhaps by powers of ten. It's the forward rate alone, in the high-pressure limit, so a small molecule at a reactor's pressure can be far slower, and a surface far faster. The rates aren't checked against measurements, and an error of 10 kJ/mol changes one 8-fold at 300 °C. The methods share their entropies, whose error can be tenfold too, and isn't in the spread.", "200 °C": "In every method it's at the cap that kT/h sets, 10^13.0 per s, so the energies don't limit it.", "300 °C": "In every method it's at the cap that kT/h sets, 10^13.1 per s, so the energies don't limit it.", "400 °C": "In every method it's at the cap that kT/h sets, 10^13.1 per s, so the energies don't limit it."}, "species": [{"species": "BF3(PH3)", "name": "trifluoro(phosphine)boron", "formula": "H3BF3P", "spin": "singlet", "starts_relaxed": {"by the learned potential": 32, "by DFT, until clearly higher": 5}, "in_PBE0-D3(BJ)": {"bonds_to_the_centre": [{"ligand": "F", "count": 3, "distances_Å": {"B–F": 1.318}, "bond_order": 0.95, "relaxed_force_constant_N_per_m": 637, "ligand's_intrinsic_charge_e": -0.37}, {"ligand": "PH3", "count": 1, "binds": "not bonded to the centre", "distances_Å": {"B–P": 2.893}, "bond_order": 0.16, "ligand's_intrinsic_charge_e": 0.1}], "angles_degrees": {"F–B–F": [120]}, "centre's_charge_e": {"intrinsic": 1.0, "Bader": 2.47}, "dipole_moment_D": 2.04, "highest_filled_level_eV": -8.45, "orbital_gap_eV": 8.03, "zero_point_energy_kJ_per_mol": 99.0, "entropy_at_298_K_J_per_mol_K": 357, "strongest_harmonic_infrared_bands_[cm⁻¹,km/mol]": [[588, 370], [870, 19], [1445, 704], [2432, 24], [2447, 60]], "atoms_Å": "B 0.000 0.000 0.000; F 1.118 0.174 -0.676; F -0.713 1.049 0.361; F -0.519 -1.207 0.101; P 1.361 -0.182 2.546; H 0.653 -0.384 3.754; H 2.324 -1.188 2.794; H 2.157 0.878 3.041"}}, {"species": "BF3", "name": "boron trifluoride", "formula": "BF3", "spin": "singlet", "starts_relaxed": {"by the learned potential": 16, "by DFT, until clearly higher": 3}, "in_PBE0-D3(BJ)": {"bonds_to_the_centre": [{"ligand": "F", "count": 3, "distances_Å": {"B–F": 1.311}, "bond_order": 0.97, "relaxed_force_constant_N_per_m": 722, "ligand's_intrinsic_charge_e": -0.36}], "angles_degrees": {"F–B–F": [120]}, "centre's_charge_e": {"intrinsic": 1.07, "Bader": 2.48}, "dipole_moment_D": 0.0, "highest_filled_level_eV": -12.24, "orbital_gap_eV": 11.96, "zero_point_energy_kJ_per_mol": 32.9, "entropy_at_298_K_J_per_mol_K": 255, "strongest_harmonic_infrared_bands_[cm⁻¹,km/mol]": [[474, 25], [690, 97], [1481, 890]], "atoms_Å": "B 0.000 0.000 0.000; F -0.401 -1.175 -0.421; F -0.479 1.091 -0.547; F 0.880 0.084 0.968"}}, {"species": "PH3", "name": "phosphine", "formula": "H3P", "smiles": "P", "spin": "singlet"}], "notes_on_the_results": {"remarks": ["In the lowest form found, PH3 is only loosely held, over 1.3 times the sum of the covalent radii from the centre."]}, "run_times": ["search over shapes, conformers and spins, with the learned potential OrbMol-v2, 3 runs (4 to 8 atoms): 8 to 32 s each on 4 vCPUs (AMD EPYC).", "PBE0-D3(BJ) relaxations and vibrations, in the DFT code, 3 runs (4 to 8 atoms): 8 to 120 s each on 4 vCPUs (AMD EPYC).", "single points in four functionals, with PBE0's charges and bond orders, in the DFT code, 3 runs (4 to 8 atoms): 8 to 32 s each on 4 vCPUs (AMD EPYC).", "CCSD(T) in a triple-zeta basis, and MP2 in a quadruple-zeta one, in the DFT code (8 atoms): 32 s on 8 vCPUs (AMD EPYC).", "CCSD(T) in a triple-zeta basis, and MP2 in a quadruple-zeta one, in the DFT code, 2 runs (4 atoms): 4 to 6 s each on 4 vCPUs (AMD EPYC).", "PBE0-D3(BJ) single points of the two unrelaxed fragments, in the DFT code (4 atoms): 5 s on 4 vCPUs (AMD EPYC)."]}